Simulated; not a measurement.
{"formula": "ZrAu9", "space_group": "C2/m", "property": "Bader charges", "method": {"name": "r²SCAN, with Bader's analysis of the density", "program": "our DFT code", "known_error": "In our tests on over 100 crystals, our DFT code's and VASP's mean charges of an element differed by 0.01 e in the median, and by about 0.3 e at most, in perchlorates, where our DFT code's match a calculation with all the electrons."}, "notes": ["Sites are numbered by element in the order of the structure's list, and are given only where an element's atoms differ by 0.05 e or more.", "A Bader charge is not an oxidation state: in a salt it's usually smaller, and in an alloy it also counts how the atoms share the space.", "Our own script averages the atoms' charges, and gives any maximum of the density on a bond between two like atoms of a non-metal or metalloid to those atoms.", "Electrons between the atoms, as in an electride, count as an atom's unless the density has a maximum there.", "The values leave out spin–orbit coupling."], "values": {"mean_charges_e": {"Zr": 1.89, "Au": -0.21}, "charges_of_unlike_sites_e": {"Au1": -0.02, "Au2": -0.16, "Au3": -0.03, "Au4": -0.44, "Au5": -0.3}, "mean_basin_volumes_Å3": {"Zr": 12.7, "Au": 18.4}}, "structure": {"cell": {"a": 9.242, "b": 4.128, "c": 9.364, "beta": 91.85}, "sites": [["Zr", "2a", 0, 0, 0], ["Au", "2d", 0, 0.5, 0.5], ["Au", "4i", 0.0999, 0, 0.2998], ["Au", "4i", 0.2022, 0, 0.599], ["Au", "4i", 0.298, 0, 0.9022], ["Au", "4i", 0.4065, 0, 0.2002]], "relaxed_in": "r²SCAN", "starting_structure": "a calculated one, made by putting other elements into a structure from the Materials Project or the Crystallography Open Database and relaxing it with the learned potential PET-OMat"}, "ground_state": {"method": "r²SCAN", "program": "our DFT code", "energy_above_hull_meV_per_atom": 23, "magnetic_order": "none"}, "run_times": {"this_property": ["Our DFT code, r²SCAN single point with Bader charges (10 atoms, 576 k-points): 16 s on 16 vCPUs (AMD EPYC)."]}}